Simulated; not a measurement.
{"material": "amorphous Al₇₂Ti₁₅Te₁₃ oxide", "nominal_atomic_percent": {"Al": 27.27, "O": 62.12, "Te": 4.92, "Ti": 5.68}, "how_its_cells_were_made": "The learned potential PET-MAD-S 1.6 cooled 6 melts of about 102 atoms (starting temperature 2800 to 3200 K) at 62 to 71 K/ps, with its pressure corrected to DFT's, to 45% of their starting temperature, and then to 300 K in a few ps. VASP, in r²SCAN+rVV10 without spin, then relaxed each glass's atoms and volume at 0 K. Springs kept the hot anions from pairing. So fast a quench leaves more disorder than a real glass has, and the composition may really crystallise or unmix.", "cell": "Number 2 of 6. One cell's values scatter about the glass's.", "atoms_in_the_cell": {"Al": 28, "O": 64, "Te": 5, "Ti": 6}, "structure": {"method": "A learned potential's quench, last relaxed in r²SCAN+rVV10 by our DFT code.", "cubic_cell_side_angstrom": 10.577, "positions_angstrom": {"Al": [[4.73, 3.5, 10.17], [1.55, 1.63, 8.01], [2.35, 6.62, 5.87], [6.62, 3.33, 4.27], [3.99, 7.75, 2.71], [5.65, 5.32, 2.09], [8.48, 9.87, 10.33], [8.21, 5.28, 5.84], [3.19, 4.19, 8.0], [8.7, 5.83, 3.15], [9.49, 10.17, 7.38], [4.78, 2.25, 6.96], [7.13, 8.02, 2.26], [7.51, 2.2, 0.38], [0.77, 7.99, 10.38], [10.11, 8.89, 2.13], [3.71, 9.25, 9.76], [6.69, 4.31, 8.58], [4.57, 7.04, 7.91], [8.98, 8.19, 4.55], [1.68, 9.13, 7.96], [10.26, 7.3, 6.99], [0.82, 4.23, 6.05], [1.49, 1.81, 3.7], [2.28, 3.16, 0.78], [1.55, 9.14, 4.6], [4.91, 2.03, 2.21], [5.74, 10.17, 1.32]], "O": [[3.97, 2.49, 0.82], [7.19, 8.33, 4.18], [6.45, 3.08, 9.89], [6.41, 1.33, 1.4], [7.83, 5.36, 9.66], [4.91, 5.09, 0.49], [8.88, 7.75, 2.63], [3.48, 2.22, 3.6], [1.96, 0.29, 4.52], [9.27, 0.02, 2.34], [0.37, 7.97, 8.48], [2.91, 4.04, 9.83], [8.66, 6.54, 7.44], [5.18, 3.27, 5.44], [5.61, 3.64, 2.8], [9.91, 9.0, 0.3], [5.42, 8.55, 2.15], [4.94, 3.71, 8.2], [4.79, 0.33, 2.8], [7.29, 9.26, 0.88], [4.71, 10.32, 10.54], [7.18, 6.18, 2.07], [7.78, 4.59, 4.17], [0.62, 2.98, 7.35], [2.0, 6.38, 4.07], [4.08, 7.06, 6.17], [8.44, 9.53, 8.62], [3.21, 5.94, 8.33], [9.19, 6.48, 4.84], [9.22, 3.28, 9.1], [1.67, 8.36, 6.21], [7.54, 3.93, 7.06], [5.16, 9.37, 5.27], [4.27, 7.58, 9.66], [5.86, 0.98, 7.64], [10.24, 5.44, 2.34], [0.95, 7.92, 1.7], [1.57, 3.4, 4.58], [10.54, 9.0, 3.93], [4.96, 6.42, 3.49], [8.98, 1.19, 6.8], [3.21, 6.92, 1.47], [0.36, 3.12, 0.51], [8.72, 1.04, 10.39], [9.64, 4.12, 5.93], [4.16, 0.85, 5.93], [1.39, 6.28, 10.44], [7.4, 1.78, 4.05], [3.07, 2.38, 7.58], [0.72, 0.05, 7.65], [2.31, 4.5, 1.94], [10.28, 1.88, 3.98], [1.68, 1.53, 9.78], [9.46, 8.78, 6.24], [6.65, 6.23, 5.79], [1.66, 1.65, 1.9], [3.11, 8.83, 3.78], [6.02, 6.0, 8.29], [0.79, 5.97, 6.54], [8.39, 3.55, 1.14], [2.78, 4.64, 6.23], [1.98, 9.18, 9.84], [5.98, 8.35, 7.62], [3.51, 9.55, 7.94]], "Te": [[8.9, 0.67, 4.11], [3.45, 4.01, 4.37], [0.33, 1.18, 0.51], [9.45, 4.55, 10.55], [7.42, 7.26, 8.72]], "Ti": [[5.12, 10.06, 7.04], [3.21, 6.06, 10.36], [5.69, 7.4, 5.02], [3.94, 10.55, 4.35], [9.19, 2.92, 7.3], [1.39, 6.11, 2.31]]}}, "density": {"method": "The volume that VASP's r²SCAN+rVV10 gave after the learned potential's quench.", "known_error": "It was 4% from the measured density (root mean square) in 45 oxide glasses and dense films.", "g_per_cm3": 3.8}, "thermal_conductivity": {"method": "Calculated by the harmonic theory of Allen and Feldman, in r²SCAN+rVV10 without spin, by our plane-wave PAW DFT code. That relaxed the cell's atoms again at its volume, to 0.003 eV/Å, and found its force constants by perturbation theory, at 500 eV and Γ. They were interpolated to 4×4×4 wavevectors, with the long-ranged forces of the Born charges. A mode's diffusivity sums its couplings to the others by the heat flux, and we gave that sum's delta function a Gaussian's standard deviation of 1.4 meV, which is four spacings of the lower half of the modes. The modes have Bose–Einstein statistics, and the structure is frozen at every temperature. Anharmonicity, the long free paths of sound waves, any electrons' heat and a film's interfaces are left out.", "known_error": "It usually reads low, and it failed its check on films. For about 55 bulk oxide glasses at room temperature, it gave a median 0.8 of the measured value, and 0.65 to 1.1 for eight in ten. About a quarter of those were measured as diffusivities, which we multiplied by our own heat capacities. For 19 oxide and nitride films the median was 0.8 too, but that range was 0.5 to 1.6, and it predicted the changes between one laboratory's films no better than assuming none. In–Zn and In–Ga–Zn oxides read 0.45 to 0.75, and no oxide of Hf or Zr could be checked. Other temperatures are nearly unchecked, and the cold values can be much lower still, as Si₃N₄'s was at 100 K.", "at_300_k_w_per_m_k": 1.2, "along_x_y_and_z_at_300_k_w_per_m_k": [1.25, 1.2, 1.16], "by_temperature_w_per_m_k": {"100 K": 0.466, "150 K": 0.732, "200 K": 0.938, "250 K": 1.09, "300 K": 1.2, "400 K": 1.35, "500 K": 1.43, "600 K": 1.48}}, "dielectric_response": {"method": "Perturbation theory in r²SCAN+rVV10 by our DFT code, on a shifted 2×2×2 mesh, with the ions' part from the harmonic modes at Γ. One soft mode can dominate that part in a cell.", "known_error": "These weren't themselves checked against measurements. In 356 oxide cells both constants were a median 2% above those of a method in VASP, whose static constant erred by about 25% against measured oxides. That one was 1.6 to 1.8 times too high for five of nine films with much La or Zr, and only 0.4 to 0.6 of the four highest measured constants, those of Nb₂O₅, SrTa₂O₆, LaLuO₃ and a bismuth borate.", "electronic_dielectric_constant": 3.54, "static_dielectric_constant": 13.5, "mean_born_charges_e": {"Al": 2.93, "O": -2.01, "Te": 4.25, "Ti": 4.19}}, "run_times": ["r²SCAN+rVV10 relaxation, perturbation theory with a field and Allen–Feldman sums in our DFT code (103 atoms): 471 s on 16 vCPUs (AMD EPYC)."]}